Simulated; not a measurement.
{"series": "Guests in Ta, between the sites", "what_changes": "the guest", "about": "These values are gathered from the members' own records, and the series may have further members that aren't given here. A pair of members is compared in the methods that have both. The methods disagree on it if two put it in opposite orders, each by more than any stated margin, and it's otherwise too close to tell if one is within that margin. Signs are counted likewise. A percentage is null where the mean size is within the margin. Agreement between methods doesn't show that they're right.", "quantities": [{"quantity": "the solution energy from the guest's element, in eV", "methods_and_checks": ["Calculated in the DFT code at 0 K, at r²SCAN's structures, which began from a learned potential's search. The other methods are single points. These solution energies haven't been checked against measurements."], "members": [{"member": "Li", "r²SCAN": 3.98, "PBEsol": 4.21, "RPBE": 3.97, "optB86b-vdW": 4.14}, {"member": "Be", "r²SCAN": 2.47, "PBEsol": 2.7, "RPBE": 2.41, "optB86b-vdW": 2.61}, {"member": "Si", "r²SCAN": 2.22, "PBEsol": 2.53, "RPBE": 2.24, "optB86b-vdW": 2.55}, {"member": "Cr", "r²SCAN": 3.75, "PBEsol": 3.81, "RPBE": 3.51, "optB86b-vdW": 3.69}, {"member": "Mn", "r²SCAN": 3.24, "PBEsol": 3.1, "RPBE": 2.9, "optB86b-vdW": 3.0}, {"member": "Fe", "r²SCAN": 3.1, "PBEsol": 2.8, "RPBE": 2.67, "optB86b-vdW": 2.74}, {"member": "Co", "r²SCAN": 2.56, "PBEsol": 2.61, "RPBE": 2.41, "optB86b-vdW": 2.53}, {"member": "Ni", "r²SCAN": 2.4, "PBEsol": 2.69, "RPBE": 2.42, "optB86b-vdW": 2.6}, {"member": "Cu", "r²SCAN": 3.43, "PBEsol": 3.78, "RPBE": 3.49, "optB86b-vdW": 3.71}, {"member": "Zn", "r²SCAN": 3.71, "PBEsol": 4.13, "RPBE": 3.86, "optB86b-vdW": 4.05}, {"member": "Ru", "r²SCAN": 2.92, "PBEsol": 3.45, "RPBE": 2.99, "optB86b-vdW": 3.31}, {"member": "Rh", "r²SCAN": 2.6, "PBEsol": 3.08, "RPBE": 2.66, "optB86b-vdW": 2.96}, {"member": "Pd", "r²SCAN": 3.26, "PBEsol": 3.6, "RPBE": 3.27, "optB86b-vdW": 3.53}, {"member": "Ag", "r²SCAN": 5.24, "PBEsol": 5.48, "RPBE": 5.22, "optB86b-vdW": 5.43}, {"member": "Ir", "r²SCAN": 2.43, "PBEsol": 3.04, "RPBE": 2.52, "optB86b-vdW": 2.88}], "agreement": {"margin": 0.05, "PBEsol against r²SCAN": {"on_each_member's_sign": {"agree": 15, "disagree": 0}, "on_each_pair's_order": {"agree": 89, "disagree": 7, "too_close_to_tell": 9}, "mean_difference": 0.247, "mean_absolute_difference_as_percent_of_the_mean_size": 9.7, "mean_absolute_difference_in_changes_between_members_as_percent_of_their_mean_size": 31.5}, "RPBE against r²SCAN": {"on_each_member's_sign": {"agree": 15, "disagree": 0}, "on_each_pair's_order": {"agree": 92, "disagree": 3, "too_close_to_tell": 10}, "mean_difference": -0.0513, "mean_absolute_difference_as_percent_of_the_mean_size": 3.7, "mean_absolute_difference_in_changes_between_members_as_percent_of_their_mean_size": 20.5}, "optB86b-vdW against r²SCAN": {"on_each_member's_sign": {"agree": 15, "disagree": 0}, "on_each_pair's_order": {"agree": 88, "disagree": 7, "too_close_to_tell": 10}, "mean_difference": 0.161, "mean_absolute_difference_as_percent_of_the_mean_size": 8.0, "mean_absolute_difference_in_changes_between_members_as_percent_of_their_mean_size": 30.0}}}, {"quantity": "the migration barrier as an interstitial, along the easiest direction, in eV", "methods_and_checks": ["Calculated in the DFT code at 0 K, at r²SCAN's structures, which began from a learned potential's search. The other methods are single points. Fast diffusers' activation energies in Ti and Zr were on average 24% off the measured ones. That misses our mark for the values."], "members": [{"member": "Li", "note": "Its own record lists a doubt.", "r²SCAN": 0.0, "PBEsol": -0.01, "RPBE": -0.01, "optB86b-vdW": -0.01}, {"member": "Be", "r²SCAN": 0.26, "PBEsol": 0.28, "RPBE": 0.26, "optB86b-vdW": 0.28}, {"member": "Si", "r²SCAN": 0.44, "PBEsol": 0.42, "RPBE": 0.44, "optB86b-vdW": 0.44}, {"member": "Cr", "r²SCAN": 0.33, "PBEsol": 0.26, "RPBE": 0.3, "optB86b-vdW": 0.26}, {"member": "Mn", "note": "Its own record lists a doubt.", "r²SCAN": 0.28, "PBEsol": 0.25, "RPBE": 0.26, "optB86b-vdW": 0.25}, {"member": "Fe", "r²SCAN": 0.15, "PBEsol": 0.11, "RPBE": 0.13, "optB86b-vdW": 0.11}, {"member": "Co", "r²SCAN": 0.04, "PBEsol": 0.04, "RPBE": 0.04, "optB86b-vdW": 0.04}, {"member": "Ni", "r²SCAN": 0.07, "PBEsol": 0.07, "RPBE": 0.07, "optB86b-vdW": 0.07}, {"member": "Cu", "r²SCAN": 0.03, "PBEsol": 0.03, "RPBE": 0.03, "optB86b-vdW": 0.03}, {"member": "Zn", "r²SCAN": 0.25, "PBEsol": 0.22, "RPBE": 0.22, "optB86b-vdW": 0.22}, {"member": "Ru", "note": "Its own record lists a doubt.", "r²SCAN": 0.33, "PBEsol": 0.23, "RPBE": 0.28, "optB86b-vdW": 0.23}, {"member": "Rh", "r²SCAN": 0.05, "PBEsol": 0.07, "RPBE": 0.06, "optB86b-vdW": 0.07}, {"member": "Pd", "r²SCAN": 0.14, "PBEsol": 0.16, "RPBE": 0.14, "optB86b-vdW": 0.15}, {"member": "Ag", "r²SCAN": 0.11, "PBEsol": 0.12, "RPBE": 0.1, "optB86b-vdW": 0.11}, {"member": "Ir", "r²SCAN": 0.17, "PBEsol": 0.1, "RPBE": 0.13, "optB86b-vdW": 0.1}], "agreement": {"margin": 0.05, "all methods": {"on_each_member's_sign": {"agree": 11, "disagree": 0, "too_close_to_tell": 4}, "on_each_pair's_order": {"agree": 74, "disagree": 0, "too_close_to_tell": 31}}, "PBEsol against r²SCAN": {"on_each_member's_sign": {"agree": 11, "disagree": 0, "too_close_to_tell": 4}, "on_each_pair's_order": {"agree": 74, "disagree": 0, "too_close_to_tell": 31}, "mean_difference": -0.02, "mean_absolute_difference_as_percent_of_the_mean_size": 16.6, "mean_absolute_difference_in_changes_between_members_as_percent_of_their_mean_size": 27.1}, "RPBE against r²SCAN": {"on_each_member's_sign": {"agree": 11, "disagree": 0, "too_close_to_tell": 4}, "on_each_pair's_order": {"agree": 80, "disagree": 0, "too_close_to_tell": 25}, "mean_difference": -0.0133, "mean_absolute_difference_as_percent_of_the_mean_size": 8.3, "mean_absolute_difference_in_changes_between_members_as_percent_of_their_mean_size": 12.8}, "optB86b-vdW against r²SCAN": {"on_each_member's_sign": {"agree": 11, "disagree": 0, "too_close_to_tell": 4}, "on_each_pair's_order": {"agree": 74, "disagree": 0, "too_close_to_tell": 31}, "mean_difference": -0.02, "mean_absolute_difference_as_percent_of_the_mean_size": 15.1, "mean_absolute_difference_in_changes_between_members_as_percent_of_their_mean_size": 25.8}}}]}